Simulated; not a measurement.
{"stack_from_the_bottom_up": "Rh(111) | about 15 O atoms per nm² | Rh(111)", "subject": "The electrical resistance and the adhesion of a join that holds foreign atoms, such as an etch, a precursor or the air leaves, as at the floor of a via in a chip's wiring.", "series": ["Conductors on both sides of about 15 O atoms per nm² (what changes is the conductor)", "Rh(111) | about 15 O atoms per nm² | another conductor (what changes is that conductor, and with it the match of the lattices)", "O between two crystals of Rh(111) (what changes is its amount)"], "method": {"structure": "Plane-wave PAW r²SCAN in our DFT code, at 0 K, with a smooth cutoff centred on 540 eV and no spin–orbit coupling. The slab has 97 atoms and 56 Å², with vacuum beyond it and a dipole correction. Its crystals share one plane lattice, at which each bulk was relaxed along the normal. Each lead's outer planes keep that bulk's spacing, and the upper ones move as one block. The rest was relaxed with 16 k-points in the plane and 0.2 eV of Gaussian smearing, without spin.", "search": "The learned potentials PET-MAD-XS and PET-MAD proposed forms, in 1,575 relaxations and short anneals. Those varied each crystal's translation and twin, the foreign atoms' places, and the number of each lead's atoms at its face (by whole formula units), which come from or go to its bulk. The first, independent searches ended 0.00, 0.03, 0.05 and 0.09 J/m² over PET-MAD's lowest, and others went on from their forms, so a lower one may well exist. r²SCAN relaxed 12 forms, and the lowest that kept both leads' crystals whole is given, whose start PET-MAD had put 0.02 J/m² over its own. The faces, their orientation and the repeat were chosen, and the foreign atoms were kept at the join and from forming a gas's molecules, so their loss wasn't tried.", "resistance": "Landauer transmission at zero bias between two semi-infinite perfect crystals, from plane-wave PAW DFT in our DFT code, in r²SCAN, PBEsol and LAK (the meta-GGA of Lebeda, Aschebrock and Kümmel), all on one structure. The junction's potential comes from a slab of 187 atoms, with about 15 Å or more of each crystal, k-points that span 38 Å or more, a Gaussian smearing of 0.1 eV and no search for lower electronic states. Each crystal's potential comes from a bulk run of its own. The plane waves fade out smoothly around 540 eV in r²SCAN, 510 eV in PBEsol and 570 eV in LAK. The conductance per area, G, is averaged over the electrons' energies at 300 K, with the atoms at rest, and is summed over 100 inequivalent k-points in r²SCAN, on a fixed mesh of 14×14. With G₁ and G₂ the perfect crystals' ballistic conductances, the specific resistance is 1/G − (1/G₁ + 1/G₂)/2, a formula that takes the arriving electrons' directions to be randomised. 1 fΩ m² is 10⁻¹⁵ Ω m².", "adhesion": "The work of separation is the least that was found for a cut at the join, with the foreign atoms free to take any place on either face, so a fast crack may need more. The leads' atoms only relax after each such move, though that can rebuild a face. None comes from or goes to the bulk on parting, so the faces keep any vacancies of the join. The potentials relaxed 1,303 partings, and r²SCAN their best 6. Those came from two independent searches, whose works differed by 0.09 J/m² (7.5%). They tried other places for the foreign atoms only in cuts that ran among them or within about a plane of the nearest, though then from any depth, and only relaxed the other cuts. Each half keeps the stack's plane lattice, and was shaken and relaxed by r²SCAN, with no other search for reconstructions. The energies are single points with 28 k-points and 0.15 eV of smearing, extrapolated to none, each with a search for lower electronic states, which tries other magnetic orders in r²SCAN only. PBEsol and RPBE use r²SCAN's structures, scaled evenly to their own mean volume of the two leads."}, "checks_and_errors": {"resistance": "This method missed its lab check. On sharp joins of 27 pairs of elemental metals, the main method differed from the resistances measured in cold, mostly sputtered multilayers by a factor of 1.8 on average, with 16 too high, and several off by over threefold. A magnet counted by a quarter of the sum of its two spins' resistances. Without the 4 pairs that mix most in those samples the mean factor was 1.6. Where two pairs' measurements differ by over 75%, it ordered them rightly 83% of the time. Through a layer of h-BN it was many orders of magnitude under the one measurement, whose transferred sheet may not have been in clean contact. We found no usable measurement for a conducting liner, a residue or a compound's join. As a second code, SIESTA with TBtrans repeated 88 of our smaller junctions in PBEsol, on the same structures and by the same formula. Of those, 53 had a liner or residue, and 81 were drawn at random. It gave no result on 2 more. It hadn't finished 2 more. Our DFT code's whole resistance differed from SIESTA's by a median 1.9%, and by at most 17%.", "adhesion": "Works of adhesion missed our lab check, on 12 similar pairs, nearly all with Cu. Clean cells at 0 K differed from the measurements, most of which were made hot, by 99% of their size on average (10 too high).", "our_tests_of_these_stacks": "In 12 stacks, longer leads with refined k-points moved the resistance by under 4%, but by 9% through graphene. In eight, denser k-points moved the work by under 1%. The structure is far less sure. Nearly tied forms have differed twofold in resistance. In ten such joins a repeat of 1.6 to 2 times the area, with nearly the same amount, changed the resistance by a median 11% and by up to 33%. It changed the work by a median 11% and by up to 43%, except that the weakest join's doubled. Those changes include any misses of the searches. In 12 drawn at random, a search of twice the effort from another seed ended over 0.01 J/m² lower twice and higher twice, by up to 0.09 J/m² (about 4% of a typical work). ", "limits": "A join with foreign atoms is in the lowest form that was found with the conductors' faces free to rearrange, and not as a process would leave it. Leads of one conductor are aligned or twinned, so their clean join has no ordinary grain boundary and little or no resistance, whereas two conductors' has its own. The repeat is too small for wide islands. Semilocal functionals can make an oxide or a halide conduct too well."}, "layers_in_r²SCAN": {"lower Rh": {"crystal": "fcc", "surface_cells": 9, "principal_strains_in_the_plane_percent": [0.0, 0.0], "strain_along_the_normal_percent": 0.0}, "O": {"atoms": {"O": 8}, "atoms_per_nm2": 14.2, "range_of_their_heights_A": 0.03}, "upper Rh": {"crystal": "fcc", "surface_cells": 9, "principal_strains_in_the_plane_percent": [0.0, 0.0], "strain_along_the_normal_percent": 0.0, "least_angle_between_its_closest_rows_and_those_of_the_crystal_below_deg": 0, "orientation": "the lower lead's, turned by 180° about the normal"}, "the_conductor's_atoms_at_the_join_beyond_two_perfect_faces": -1}, "resistance": {"by_method": {"r²SCAN": {"specific_resistance_fOhm_m2": 0.66, "conductance_per_fOhm_m2": 0.8929, "perfect_crystal's_ballistic_conductance_per_fOhm_m2": 2.17, "percent_of_channels_reflected": 58.9, "change_in_the_resistance_on_every_other_k_point_percent": 3.6}, "PBEsol": {"specific_resistance_fOhm_m2": 0.581, "conductance_per_fOhm_m2": 0.9595, "perfect_crystal's_ballistic_conductance_per_fOhm_m2": 2.17, "percent_of_channels_reflected": 55.7, "change_in_the_resistance_on_every_other_k_point_percent": 3.3}, "LAK": {"specific_resistance_fOhm_m2": 0.763, "conductance_per_fOhm_m2": 0.8234, "perfect_crystal's_ballistic_conductance_per_fOhm_m2": 2.22, "percent_of_channels_reflected": 62.8, "change_in_the_resistance_on_every_other_k_point_percent": 2.1}}, "range_across_methods_as_percent_of_their_mean": 27.3, "what_it_adds_to_a_via_of_10_by_10_nm_in_r²SCAN_ohm": 6.6}, "adhesion": {"the weakest cut": {"work_of_separation_J_m2": {"r²SCAN": 1.23, "PBEsol": 1.17, "RPBE": 0.29}, "O_atoms_on_each_half": {"lower": 4, "upper": 4}, "outer_layers_of_each_relaxed_half_ending_at_its_face": {"lower": "9 Rh / 9 Rh / 4 O", "upper": "9 Rh / 8 Rh / 4 O"}, "work_functions_of_the_parted_faces_in_r²SCAN_eV": {"lower half": 6.13, "upper half": 6.14}}}, "other_low_forms": [{"r²SCAN_energy_over_the_given_form_J_m2": 0.043, "r²SCAN_specific_resistance_fOhm_m2": 0.876}, {"r²SCAN_energy_over_the_given_form_J_m2": 0.065, "the_conductor's_atoms_at_the_join_beyond_two_perfect_faces": 0, "r²SCAN_specific_resistance_fOhm_m2": 0.465}], "with_copper_for_comparison": {"Cu(111) | about 15 O atoms per nm² | Cu(111)": {"specific_resistance_fOhm_m2": {"r²SCAN": 2.24, "PBEsol": 2.09, "LAK": 2.35}, "work_of_separation_J_m2": {"r²SCAN": 0.81, "PBEsol": 0.86}, "notes": ["On parting, 12 Cu of the leads moved by over 1 Å (up to 3.9), and the work includes whatever that rebuilding gains."]}}, "bonds_and_charges_in_r²SCAN": {"O": {"its_atoms": {"O": {"atoms": 8, "mean_bader_charge_e": -0.82, "mean_hirshfeld_moment_muB": 0.0}}, "their_neighbours": {"O-O": {"shortest_A": 2.53}, "O-Rh": {"shortest_A": 1.96, "within_2.5_A": {"for_each_atom": 3.6, "mean_A": 2.01}}}, "the_leads'_atoms_that_it_touches_beyond_that_range": {"Rh": {"atoms": 16, "mean_bader_charge_e": 0.43, "mean_hirshfeld_moment_muB": 0.0}}}, "the leads' deeper relaxed planes": {"lower Rh": {"Rh": {"atoms": 18, "mean_bader_charge_e": 0.0, "mean_hirshfeld_moment_muB": -0.05}}, "upper Rh": {"Rh": {"atoms": 18, "mean_bader_charge_e": -0.02, "mean_hirshfeld_moment_muB": -0.06}}}, "net_bader_charge_e_per_nm2": {"O": -11.7}}, "notes": ["From the bottom up, the repeat's layers of atoms around the O are 9 Rh / 9 Rh / 8 O / 8 Rh / 9 Rh, with 2.2, 2.0, 1.3 and 2.2 Å between their mean heights. One plane there is crossed by no bond of under 3.09 Å between the leads' atoms.", "r²SCAN found moments of up to 0.4 μB in the stack, 0.5 μB in the lower half and 0.5 μB in the upper half, counting the slab's far faces. The other methods' single points lost them, so those moments may be an artefact of r²SCAN."], "structure": {"about": "The relaxed slab. Its first 18 atoms and its next 18 are perfect crystal, which the lower and the upper lead continue.", "cell_A": [[8.0627, 0.0, 0.0], [-4.0313, 6.9825, 0.0], [0.0, 0.0, 35.0]], "atoms_A": [["Rh", 2.688, 3.103, 8.694], ["Rh", 1.344, 5.431, 8.694], ["Rh", 4.031, 0.776, 8.694], ["Rh", 5.375, 3.103, 8.694], ["Rh", 4.031, 5.431, 8.694], ["Rh", 6.719, 0.776, 8.694], ["Rh", 0.0, 3.103, 8.694], ["Rh", -1.344, 5.431, 8.694], ["Rh", 1.344, 0.776, 8.694], ["Rh", 1.344, 3.879, 6.5], ["Rh", 0.0, 6.207, 6.5], ["Rh", 2.688, 1.552, 6.5], ["Rh", 4.031, 3.879, 6.5], ["Rh", 2.688, 6.207, 6.5], ["Rh", 5.375, 1.552, 6.5], ["Rh", -1.344, 3.879, 6.5], ["Rh", -2.688, 6.207, 6.5], ["Rh", 0.0, 1.552, 6.5], ["Rh", 1.344, 3.881, 25.078], ["Rh", 2.688, 1.553, 25.078], ["Rh", 0.0, 6.208, 25.078], ["Rh", -1.344, 3.881, 25.078], ["Rh", 0.0, 1.553, 25.078], ["Rh", -2.687, 6.208, 25.078], ["Rh", 4.032, 3.881, 25.078], ["Rh", 5.375, 1.553, 25.078], ["Rh", 2.688, 6.208, 25.078], ["Rh", 0.0, 4.657, 27.272], ["Rh", 1.344, 2.329, 27.272], ["Rh", 2.688, 0.002, 27.272], ["Rh", -2.687, 4.657, 27.272], ["Rh", -1.344, 2.329, 27.272], ["Rh", 0.0, 0.002, 27.272], ["Rh", 2.688, 4.657, 27.272], ["Rh", 4.032, 2.329, 27.272], ["Rh", 5.375, 0.002, 27.272], ["Rh", 6.714, 0.765, 15.286], ["Rh", 5.375, 3.103, 15.286], ["Rh", 4.028, 5.435, 15.243], ["Rh", 1.344, 0.771, 15.246], ["Rh", 0.004, 3.111, 15.233], ["Rh", -1.34, 5.435, 15.243], ["Rh", 4.036, 0.765, 15.286], ["Rh", 2.684, 3.111, 15.233], ["Rh", 1.344, 5.431, 15.214], ["Rh", 5.375, 1.561, 13.117], ["Rh", 4.036, 3.882, 13.063], ["Rh", 2.693, 6.217, 13.073], ["Rh", -0.004, 1.554, 13.069], ["Rh", -1.348, 3.882, 13.063], ["Rh", -2.688, 6.208, 13.063], ["Rh", 2.692, 1.554, 13.069], ["Rh", 1.344, 3.876, 13.068], ["Rh", -0.005, 6.217, 13.073], ["Rh", 4.033, 2.327, 10.866], ["Rh", 2.689, 4.656, 10.868], ["Rh", 5.375, 0.001, 10.867], ["Rh", -1.345, 2.327, 10.866], ["Rh", -2.688, 4.655, 10.863], ["Rh", -0.006, -0.002, 10.872], ["Rh", 1.344, 2.333, 10.876], ["Rh", -0.002, 4.656, 10.868], ["Rh", 2.694, -0.002, 10.872], ["Rh", 2.593, 6.25, 18.497], ["Rh", 4.061, 3.797, 18.513], ["Rh", 2.779, 1.551, 18.492], ["Rh", 0.095, 6.25, 18.497], ["Rh", 1.344, 3.943, 18.539], ["Rh", -0.092, 1.551, 18.492], ["Rh", -2.688, 6.205, 18.479], ["Rh", -1.374, 3.797, 18.513], ["Rh", 4.044, 2.317, 20.683], ["Rh", 5.375, 0.003, 20.655], ["Rh", 2.675, 4.657, 20.693], ["Rh", 1.344, 2.323, 20.708], ["Rh", 2.689, 0.009, 20.717], ["Rh", 0.013, 4.657, 20.693], ["Rh", 6.706, 2.317, 20.683], ["Rh", -0.002, 0.009, 20.717], ["Rh", -2.688, 4.643, 20.705], ["Rh", 2.698, 3.102, 22.918], ["Rh", 4.035, 0.779, 22.914], ["Rh", 1.344, 5.445, 22.909], ["Rh", -0.01, 3.102, 22.918], ["Rh", 1.344, 0.779, 22.88], ["Rh", -1.343, 5.428, 22.911], ["Rh", 5.375, 3.099, 22.909], ["Rh", 6.715, 0.779, 22.914], ["Rh", 4.031, 5.428, 22.911], ["O", 4.112, 0.77, 17.243], ["O", -1.283, 5.427, 17.227], ["O", 0.025, 3.142, 17.211], ["O", 1.344, 0.787, 17.227], ["O", 6.638, 0.77, 17.243], ["O", 3.97, 5.427, 17.227], ["O", 2.662, 3.142, 17.211], ["O", 5.375, 3.051, 17.243]]}, "run_times": ["r²SCAN relaxation of a bulk crystal, in our DFT code (1 atoms): 5 s on 8 vCPUs (AMD EPYC).", "r²SCAN relaxation of the bulk crystals on their common plane lattice, in our DFT code (1 atoms): 7 s on 8 vCPUs (AMD EPYC).", "search for the stack's forms with the learned potentials PET-MAD-XS and PET-MAD, 7 runs (97 to 98 atoms): 795 to 1,931 s each on 16 vCPUs (AMD EPYC, Intel Xeon).", "r²SCAN relaxation of the stack, in our DFT code, 12 runs (95 to 98 atoms): 19 to 33 s each on one H200.", "r²SCAN single point of a strained bulk crystal, in our DFT code (1 atoms): 11 s on 8 vCPUs (AMD EPYC).", "r²SCAN single point, in our DFT code, 4 runs (48 to 98 atoms): 45 to 147 s each on one H200.", "search for the weakest cut with the learned potentials PET-MAD-XS and PET-MAD, 2 runs (97 atoms): 267 to 492 s each on 16 vCPUs (AMD EPYC, Intel Xeon).", "r²SCAN relaxation of one of the parted halves, in our DFT code, 11 runs (47 to 50 atoms): 9 to 14 s each on one H200.", "r²SCAN relaxation of one of the parted halves, in our DFT code (48 atoms): 16 s on one H100.", "r²SCAN single point, in our DFT code (49 atoms): 53 s on one H100.", "PBEsol relaxation of a bulk crystal, in our DFT code (1 atoms): 4 s on 16 vCPUs (AMD EPYC).", "PBEsol single point, in our DFT code, 3 runs (48 to 97 atoms): 13 to 25 s each on one H200.", "RPBE relaxation of a bulk crystal, in our DFT code (1 atoms): 6 s on 16 vCPUs (AMD EPYC).", "RPBE single point, in our DFT code (49 atoms): 42 s on one H100.", "RPBE single point, in our DFT code, 2 runs (48 to 97 atoms): 19 to 37 s each on one H200.", "r²SCAN transmission in our DFT code, 3 runs (187 to 188 atoms): 91 to 100 s each on one H200.", "PBEsol transmission in our DFT code (187 atoms): 92 s on one H200.", "LAK transmission in our DFT code (187 atoms): 104 s on one H200."]}